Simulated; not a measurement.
{"formula": "Ba2ZnS2F2", "space_group": "P-4m2", "property": "Bader charges", "method": {"name": "r²SCAN, with Bader's analysis of the density", "program": "our DFT code", "known_error": "In our tests on over 100 crystals, our DFT code's and VASP's mean charges of an element differed by 0.01 e in the median, and by about 0.3 e at most, in perchlorates, where our DFT code's match a calculation with all the electrons."}, "notes": ["A Bader charge is not an oxidation state: in a salt it's usually smaller, and in an alloy it also counts how the atoms share the space.", "Our own script averages the atoms' charges, and gives any maximum of the density on a bond between two like atoms of a non-metal or metalloid to those atoms.", "The remaining notes are on the crystal's structure and ground state.", "The gap in r²SCAN is typically 20 to 30% too narrow, by our tests."], "structure": {"cell": {"a": 4.097, "c": 9.028}, "sites": [["Ba", "2g", 0, 0.5, 0.3204], ["Zn", "1a", 0, 0, 0], ["S", "2g", 0, 0.5, 0.8559], ["F", "1c", 0.5, 0.5, 0.5], ["F", "1d", 0, 0, 0.5]], "relaxed_in": "r²SCAN", "starting_structure": "a calculated one from the Open Quantum Materials Database"}, "values": {"mean_charges_e": {"Ba": 1.6, "Zn": 0.88, "S": -1.19, "F": -0.85}, "mean_basin_volumes_Å3": {"Ba": 23.9, "Zn": 13.5, "S": 30.7, "F": 14.4}}, "ground_state": {"method": "r²SCAN", "program": "our DFT code", "energy_above_hull_meV_per_atom": 52, "magnetic_order": "none"}, "run_times": {"this_property": ["Our DFT code, r²SCAN single point with Bader charges (7 atoms, 256 k-points): 11 s on 4 vCPUs (AMD EPYC)."]}}